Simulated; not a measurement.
{"material": "amorphous SiO₂/largely crystalline HfO₂ with an oxide layer of Pa", "family": "dipole layers between amorphous silica and largely crystalline hafnia", "design": {"dopant": "Pa", "codopant": null, "share": 50}, "added_cations_1e14_per_cm2": {"Pa": 7.26}, "method": "Learned potentials made this structure. NEP89 quenched the two films, and PET-MAD relaxed them, and then, with every mass set to 25 u, melted the middle of the stack at 5000 K, held it at 3200 K for 4.5 ps, cooled it to 1400 K in 9 ps and then to 100 K, and relaxed it. r²SCAN at 500 eV (PAW, Γ point, dipole correction) then relaxed it for up to 12 steps, towards 0.12 eV/Å. Atoms tagged 0 stayed where the potentials put them, and those tagged 2 moved as one body. The undoped stacks' and crystalline oxides' values were calculated beforehand in the DFT code, with the same PAW files. A threshold shift is the vacuum step of a blank, which is the same stack with a layer of HfO₂, less this stack's.", "check_against_measurements": "This method missed its check: for six elements, differences between mean shifts were 0.32 V off, where 0.25 was allowed and predicting no change gives 0.44. That supports a large change's direction, and not its size. The other quantities are unchecked. No measured shift was compared for Pa.", "limits": "There is no silicon channel, gate metal or fixed charge, and the layer was put at the interface by hand. The potentials have no explicit long-range electrostatics. PET-MAD's energies favour large dipoles more than r²SCAN's do, so it probably exaggerates differences between layers. The slab's free faces can set its gap. The melt's height is fixed by an assumed volume for each oxide, which the added thickness mostly repeats.", "note": "This is one small glass. Its step scatters from glass to glass by 0.6 to 1.2 V, depending on the layer, so only the mean of many is a prediction. A state's shares are as the DFT code divides it among the atoms, and another division would give other shares.", "zero_of_the_shifts": "The blank only adds HfO₂ to HfO₂, which should shift nothing, yet its vacuum step lies 0.26 ± 0.05 V from that of the stack with no layer, for an unknown cause. So the zero of these shifts is unsure by about that much, and those from the blank were mostly more negative than the measured ones.", "threshold_shift_of_all_cells_V": {"mean": -0.263, "standard_error": 0.056, "cells": 127, "mean_from_the_stack_with_no_layer": 0.001}, "r2SCAN": {"vacuum_step_hafnia_less_silica_eV": -1.913, "slab_gap_eV": 3.199, "highest_filled_state_shares": {"O": 0.9, "Si": 0.02, "Hf": 0.01, "Pa": 0.07}, "lowest_empty_state_shares": {"O": 0.12, "Si": 0.0, "Hf": 0.01, "Pa": 0.86}, "threshold_shift_V": 0.008, "largest_force_left_eV_per_angstrom": 0.057, "dopants": {"Pa": {"effective_coordination_number": 5.74, "oxygen_bond_angstrom": 2.188, "share_of_its_oxygens_on_Si": 0.28, "share_of_its_oxygens_on_Hf": 0.56}}, "Si_O_Si_bridges": 42, "oxygens_on_one_Si": 12, "O_O_bonds": 0}, "structure_from_the_learned_potentials": {"cell_angstrom": [10.5, 10.5, 30.0], "elements": "O O O O O Si O Si O O O O Si O Si O Si O Si O O O O Si O Si Si Si O Si O O O Si O Si Si O Si Si O O Si O O Si O Si O O O O O O O Si Si O O O O Si O O O O O O Si O O Si O Hf O O O O Hf Hf O O Hf O O Hf O O Hf O Hf O O O O O Hf O Hf O O O O O O O Hf O O O Hf Hf Hf O O Hf O Hf Hf O O O Hf Hf Hf O O O O O O Hf Hf Hf O O Hf O O O O O O Hf Pa O Pa O O O Pa O O O O O O Pa O O O O O O O O Pa Pa O Pa O Pa", "tags": "0001011101010110011000000001011011100000001011011100110001011111101111011222212112112211212122221211222212212112211212122211112221121112111112121111111111111111111111111111", "positions_angstrom": [[1.98, 3.914, 8.148], [7.871, 2.614, 8.266], [5.545, 5.747, 6.77], [5.305, 8.074, 10.594], [4.013, 0.08, 6.19], [0.454, 5.573, 11.873], [3.976, 5.357, 10.736], [3.421, 5.803, 12.191], [9.98, 6.447, 5.388], [7.326, 0.464, 12.194], [4.756, 4.007, 8.538], [0.841, 2.897, 11.927], [0.583, 4.335, 8.878], [3.158, 9.414, 10.543], [9.814, 8.412, 15.71], [0.914, 9.46, 9.128], [7.845, 2.907, 6.651], [9.972, 4.706, 12.946], [2.155, 10.334, 9.704], [8.814, 4.104, 6.13], [8.344, 1.584, 5.816], [6.611, 7.559, 8.447], [1.002, 4.284, 5.734], [5.262, 9.753, 6.806], [1.362, 9.98, 6.614], [8.335, 0.04, 6.338], [10.143, 5.045, 6.229], [9.577, 8.26, 12.711], [5.351, 8.254, 6.183], [6.96, 3.812, 11.731], [2.484, 9.518, 18.59], [2.798, 0.661, 8.442], [1.918, 5.312, 12.482], [2.214, 2.155, 11.517], [9.423, 2.071, 13.609], [9.176, 7.733, 6.027], [5.084, 4.227, 6.968], [10.095, 8.07, 7.323], [2.203, 3.553, 6.56], [0.196, 9.522, 7.679], [6.27, 3.27, 6.4], [4.989, 9.603, 8.393], [0.055, 3.153, 13.306], [9.394, 0.018, 7.593], [4.804, 9.45, 12.757], [4.369, 3.912, 10.104], [2.123, 1.965, 6.255], [4.138, 8.634, 11.55], [8.195, 7.494, 13.039], [8.234, 3.485, 10.766], [6.756, 10.362, 6.677], [8.835, 9.25, 5.409], [9.347, 9.39, 11.59], [1.097, 3.146, 14.572], [10.26, 2.956, 9.05], [2.582, 0.539, 6.842], [6.294, 7.138, 6.9], [1.61, 0.868, 10.781], [7.734, 7.048, 6.219], [1.708, 5.271, 16.841], [8.96, 1.049, 10.196], [8.206, 10.373, 10.99], [0.062, 7.126, 12.066], [3.366, 7.406, 12.247], [7.266, 9.651, 9.884], [10.331, 5.324, 7.831], [3.116, 2.946, 10.431], [0.546, 5.144, 10.298], [8.802, 2.517, 9.593], [5.664, 3.366, 10.886], [3.7, 4.014, 6.152], [6.042, 8.76, 9.356], [2.127, 0.925, 16.869], [1.748, 7.391, 23.084], [5.246, 0.708, 24.612], [10.498, 1.022, 22.785], [5.245, 3.516, 24.55], [3.759, 3.468, 15.876], [8.749, 2.141, 23.079], [7.292, 3.559, 17.16], [1.293, 5.001, 20.468], [1.746, 0.709, 24.607], [8.869, 0.624, 17.738], [6.391, 4.51, 15.543], [5.249, 8.769, 24.558], [5.249, 7.392, 23.088], [7.177, 1.52, 16.708], [8.868, 4.164, 15.885], [3.499, 10.057, 24.183], [1.84, 10.214, 20.814], [10.5, 10.059, 24.181], [1.839, 2.36, 20.886], [3.497, 1.023, 22.792], [8.748, 5.956, 24.609], [5.243, 5.955, 24.611], [7.002, 8.8, 22.606], [1.833, 0.946, 19.079], [10.498, 6.275, 22.79], [5.495, 0.804, 18.432], [3.57, 7.351, 19.038], [1.746, 5.955, 24.605], [3.497, 6.276, 22.789], [1.744, 3.516, 24.544], [6.997, 6.276, 22.796], [7.198, 9.764, 14.707], [3.491, 3.545, 22.594], [10.495, 4.805, 24.174], [5.047, 10.013, 19.996], [10.497, 8.796, 22.603], [7.339, 10.468, 19.09], [5.223, 6.175, 19.291], [3.494, 4.805, 24.176], [5.246, 2.141, 23.082], [8.646, 2.352, 20.967], [10.423, 7.597, 18.995], [6.999, 10.058, 24.188], [8.863, 2.814, 18.365], [1.746, 2.14, 23.076], [6.801, 8.963, 20.431], [1.751, 8.767, 24.553], [8.746, 3.517, 24.548], [10.493, 3.546, 22.591], [8.69, 6.44, 19.284], [2.46, 9.367, 16.566], [0.181, 8.987, 20.47], [10.307, 0.125, 19.201], [6.996, 3.55, 22.596], [6.998, 1.026, 22.798], [8.749, 8.768, 24.561], [8.985, 6.991, 15.655], [7.168, 5.026, 18.678], [6.996, 4.806, 24.18], [6.957, 3.574, 20.407], [3.705, 3.316, 20.426], [8.735, 8.029, 20.854], [8.752, 0.71, 24.609], [3.387, 8.866, 20.422], [5.222, 7.648, 20.964], [5.375, 2.286, 21.03], [3.642, 7.852, 15.792], [8.66, 5.062, 20.724], [3.506, 8.799, 22.602], [6.096, 2.761, 18.675], [8.749, 7.395, 23.089], [4.369, 5.628, 15.516], [4.228, 5.196, 13.46], [3.171, 1.763, 14.978], [5.966, 7.053, 14.732], [4.744, 10.218, 16.919], [2.937, 10.159, 14.719], [5.186, 9.26, 14.832], [1.709, 7.645, 20.917], [5.082, 5.996, 17.302], [9.038, 9.477, 16.668], [10.092, 5.13, 18.448], [3.493, 4.781, 19.067], [0.822, 8.305, 16.351], [0.211, 3.498, 16.681], [3.06, 1.898, 12.854], [10.065, 8.886, 14.136], [6.917, 7.525, 19.058], [5.285, 1.081, 14.578], [10.009, 1.592, 16.397], [7.019, 5.33, 12.268], [1.072, 2.802, 18.522], [6.929, 3.045, 13.166], [7.465, 1.286, 14.155], [10.315, 3.571, 20.281], [5.38, 4.802, 20.734], [7.748, 5.846, 14.237], [3.708, 1.714, 19.08], [1.71, 6.154, 18.705]]}, "structure_after_r2SCAN": {"cell_angstrom": [10.5, 10.5, 30.0], "elements": "O O O O O Si O Si O O O O Si O Si O Si O Si O O O O Si O Si Si Si O Si O O O Si O Si Si O Si Si O O Si O O Si O Si O O O O O O O Si Si O O O O Si O O O O O O Si O O Si O Hf O O O O Hf Hf O O Hf O O Hf O O Hf O Hf O O O O O Hf O Hf O O O O O O O Hf O O O Hf Hf Hf O O Hf O Hf Hf O O O Hf Hf Hf O O O O O O Hf Hf Hf O O Hf O O O O O O Hf Pa O Pa O O O Pa O O O O O O Pa O O O O O O O O Pa Pa O Pa O Pa", "tags": "0001011101010110011000000001011011100000001011011100110001011111101111011222212112112211212122221211222212212112211212122211112221121112111112121111111111111111111111111111", "positions_angstrom": [[1.98, 3.914, 8.148], [7.871, 2.614, 8.266], [5.545, 5.747, 6.77], [5.308, 8.039, 10.573], [4.013, 0.08, 6.19], [0.461, 5.613, 11.832], [3.941, 5.36, 10.708], [3.424, 5.812, 12.168], [9.98, 6.447, 5.388], [7.366, 0.509, 12.192], [4.756, 4.007, 8.538], [0.888, 2.946, 11.869], [0.583, 4.335, 8.878], [3.152, 9.383, 10.522], [9.864, 8.46, 15.636], [0.914, 9.46, 9.128], [7.845, 2.907, 6.651], [9.976, 4.74, 12.892], [2.157, 10.326, 9.694], [8.814, 4.104, 6.13], [8.344, 1.584, 5.816], [6.611, 7.559, 8.447], [1.002, 4.284, 5.734], [5.262, 9.753, 6.806], [1.362, 9.98, 6.614], [8.335, 0.04, 6.338], [10.143, 5.045, 6.229], [9.605, 8.288, 12.658], [5.351, 8.254, 6.183], [6.988, 3.866, 11.704], [2.433, 9.523, 18.5], [2.798, 0.661, 8.442], [1.913, 5.368, 12.474], [2.234, 2.15, 11.47], [9.478, 2.098, 13.539], [9.176, 7.733, 6.027], [5.084, 4.227, 6.968], [10.095, 8.07, 7.323], [2.203, 3.553, 6.56], [0.196, 9.522, 7.679], [6.27, 3.27, 6.4], [4.989, 9.603, 8.393], [0.092, 3.197, 13.238], [9.394, 0.018, 7.593], [4.85, 9.479, 12.69], [4.379, 3.918, 10.094], [2.123, 1.965, 6.255], [4.156, 8.633, 11.518], [8.247, 7.504, 13.032], [8.252, 3.526, 10.738], [6.756, 10.362, 6.677], [8.835, 9.25, 5.409], [9.345, 9.405, 11.541], [1.133, 3.241, 14.518], [10.26, 2.956, 9.05], [2.582, 0.539, 6.842], [6.294, 7.138, 6.9], [1.613, 0.848, 10.79], [7.734, 7.048, 6.219], [1.876, 5.35, 16.753], [8.956, 1.066, 10.177], [8.201, 10.393, 10.962], [0.091, 7.17, 12.004], [3.416, 7.414, 12.272], [7.236, 9.672, 9.89], [10.331, 5.324, 7.831], [3.152, 2.916, 10.396], [0.566, 5.17, 10.277], [8.803, 2.533, 9.579], [5.669, 3.407, 10.906], [3.7, 4.014, 6.152], [6.038, 8.758, 9.346], [2.167, 0.918, 16.76], [1.798, 7.442, 22.937], [5.295, 0.759, 24.464], [10.547, 1.072, 22.638], [5.294, 3.566, 24.402], [3.877, 3.442, 15.82], [8.798, 2.192, 22.932], [7.31, 3.662, 17.049], [1.292, 5.09, 20.356], [1.795, 0.759, 24.46], [8.931, 0.732, 17.634], [6.388, 4.606, 15.461], [5.299, 8.819, 24.411], [5.299, 7.443, 22.941], [7.257, 1.625, 16.57], [8.88, 4.254, 15.763], [3.548, 10.108, 24.036], [1.902, 10.29, 20.695], [10.549, 10.11, 24.034], [1.867, 2.429, 20.733], [3.547, 1.074, 22.644], [8.798, 6.007, 24.462], [5.293, 6.006, 24.464], [7.052, 8.851, 22.459], [1.88, 1.007, 18.921], [10.547, 6.326, 22.642], [5.534, 0.863, 18.32], [3.641, 7.433, 18.891], [1.796, 6.006, 24.458], [3.547, 6.326, 22.642], [1.794, 3.566, 24.397], [7.047, 6.327, 22.649], [7.233, 9.808, 14.679], [3.541, 3.596, 22.447], [10.545, 4.855, 24.027], [5.092, 10.065, 19.854], [10.547, 8.846, 22.456], [7.384, 10.542, 18.957], [5.283, 6.237, 19.184], [3.544, 4.856, 24.028], [5.296, 2.192, 22.935], [8.694, 2.418, 20.832], [10.468, 7.678, 18.868], [7.049, 10.109, 24.04], [8.912, 2.93, 18.259], [1.796, 2.191, 22.928], [6.858, 9.024, 20.283], [1.801, 8.817, 24.406], [8.796, 3.568, 24.401], [10.542, 3.597, 22.444], [8.75, 6.515, 19.151], [2.517, 9.361, 16.482], [0.247, 9.071, 20.328], [10.341, 0.247, 19.108], [7.046, 3.6, 22.449], [7.048, 1.077, 22.651], [8.799, 8.818, 24.414], [9.0, 7.068, 15.621], [7.222, 5.105, 18.56], [7.046, 4.857, 24.033], [7.021, 3.627, 20.275], [3.761, 3.366, 20.301], [8.783, 8.081, 20.707], [8.802, 0.76, 24.462], [3.441, 8.936, 20.296], [5.283, 7.707, 20.822], [5.434, 2.332, 20.881], [3.711, 7.868, 15.745], [8.737, 5.116, 20.573], [3.556, 8.85, 22.454], [6.137, 2.832, 18.541], [8.799, 7.445, 22.942], [4.303, 5.622, 15.475], [4.23, 5.168, 13.42], [3.27, 1.744, 14.907], [5.954, 7.069, 14.644], [4.786, 10.266, 16.832], [3.074, 10.162, 14.663], [5.256, 9.229, 14.741], [1.767, 7.698, 20.748], [5.1, 5.974, 17.219], [9.15, 9.582, 16.58], [10.206, 5.202, 18.308], [3.515, 4.886, 19.032], [0.879, 8.305, 16.249], [0.236, 3.629, 16.56], [3.068, 1.899, 12.818], [10.122, 8.932, 14.067], [6.976, 7.594, 18.908], [5.352, 1.077, 14.492], [10.072, 1.708, 16.302], [7.041, 5.392, 12.216], [1.099, 2.866, 18.371], [7.021, 3.115, 13.149], [7.518, 1.331, 14.119], [10.375, 3.615, 20.139], [5.446, 4.851, 20.61], [7.738, 5.881, 14.191], [3.75, 1.772, 18.952], [1.779, 6.254, 18.636]]}, "run_times": ["melt and quench of 2 cells with the learned potential PET-MAD, 64 runs (172 atoms): 2,159 to 5,336 s each on 4 vCPUs (AMD EPYC, Intel Xeon).", "r²SCAN relaxation, 128 runs (172 atoms): 265 to 5,356 s each on 16 vCPUs (AMD EPYC, Intel Xeon).", "HSE06 single point, 4 runs (172 atoms): 489 to 1,378 s each on 16 vCPUs (AMD EPYC, Intel Xeon)."]}